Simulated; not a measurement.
{"formula": "Ti3Pt4Bi2Sb2", "space_group": "I-42m", "property": "refractive index and optical absorption", "method": {"name": "r²SCAN by independent particles, moved to HSE06's gap, without excitons, local fields, phonons or spin–orbit coupling", "program": "dft", "known_error": "In our tests on 54 crystals with direct gaps over 1.2 eV, it missed the refractive index measured below the gap by 3% on average, while Abbe numbers were about a quarter too high, and absorption near the edge was often only half the measured."}, "notes": ["If p, d or f levels of Pt, Bi and Sb form a band edge, spin–orbit coupling mixes them, which can brighten a weak or forbidden transition, though not one that parity forbids, and can shrink the spread between polarisations.", "The onsets share the error of HSE06's gap. In our tests on nine compounds of Pd, Pt or Ir without moments, none an oxide, fluoride or chloride, HSE06 missed the measured gap by 0.3 eV on average, either way.", "Coordinates of k are in the reciprocal axes of the conventional cell."], "caution": "Some of these results are doubtful; see the notes after them.", "structure": {"cell": {"a": 6.258, "c": 12.417}, "sites": [["Ti", "2a", 0, 0, 0], ["Ti", "4d", 0, 0.5, 0.25], ["Pt", "8i", 0.2304, 0.2304, 0.1356], ["Bi", "4c", 0, 0.5, 0], ["Sb", "4e", 0, 0, 0.2688]], "relaxed_in": "r²SCAN", "starting_structure": "a calculated one from the Open Quantum Materials Database"}, "values": {"refractive_index_at_long_wavelengths": 4.21, "electronic_permittivity": 17.7, "refractive_index_at_589_nm": 6.18, "refractive_index_at_589_nm_by_polarisation": {"across c": 6.39, "along c": 5.74}, "birefringence_at_long_wavelengths": 0.023, "birefringence_at_589_nm": 0.652, "abbe_number": null, "onset_of_direct_absorption_at_1_per_μm_eV": 1.65, "onset_above_band_gap_eV": 0.69, "onset_of_direct_absorption_at_10_per_μm_eV": 1.84, "direct_absorption_at_589_nm_per_μm": 30, "efficiency_of_an_ideal_solar_cell_0.5_μm_thick_by_direct_absorption_percent": 14.3}, "ground_state": {"method": "r²SCAN", "program": "dft", "energy_above_hull_meV_per_atom": 16, "magnetic_order": "none"}, "notes_on_the_results": {"notes": ["Every transition is moved up by 0.48 eV, which makes the least direct gap 1.60 eV, as in HSE06. The band gap in HSE06 is 0.96 eV, and without phonons nothing is absorbed between the two.", "The transition across r²SCAN's least direct gap, at the zone-boundary point k = (0.5, 0.5, 0), is weak: its Kane energy 2|p|²/m is 0.07 eV, as a mean over polarisations (0.11 across c and 0.00 along c). The first transition at that point whose mean Kane energy is 1 eV or more lies 0.89 eV higher.", "Some polarisation reaches 1 per μm at 1.63 eV, and at 1.71 eV all of them do, a spread of 0.08 eV. By axis, it is first reached at 1.63 eV across c and 1.71 eV along c.", "Up to 9 eV, the mean ε₂, smoothed, has peaks of 34 at 2.5 eV and 13 at 5.6 eV.", "Light of 589 nm lies above the direct gap, so the index there is the real part of a complex one, which we haven't tested and which can change fast with the wavelength. The mean index doesn't rise from 656 nm to 486, where it is 6.04 and 4.74, so it has no Abbe number.", "Sunlight (AM1.5G) offers 50.6 mA/cm² above the band gap of 0.96 eV, of which a film 500 nm thick on a mirror, with no reflection at its front, absorbs 24.0 by direct transitions. With only the radiative loss of a perfect absorber with that gap, a film's efficiency would be 14.3%. With so indirect a gap a real film also absorbs with a phonon's help, as silicon does, and could be far more efficient.", "Spin–orbit coupling, which is left out, narrows the least direct gap by 0.10 eV, and may move the onsets by as much.", "The remaining notes are on the crystal's structure and ground state.", "Without spin–orbit coupling, a narrow gap in r²SCAN of a compound of Sb, Te, Hg or Tl can be too wide as well as too narrow."]}, "run_times": {"this_property": ["HSE06 single point with band energies (11 atoms, 75 k-points, bands at 7 k-points): 2.6 min on 16 vCPUs (AMD EPYC).", "r²SCAN single point with independent-particle optics, 2 runs (11 atoms, 147 k-points): 37 s (1 k-point for the optics, 52 empty bands) and 9.1 min (81 empty bands) on 4 vCPUs (AMD EPYC).", "Together these used 80 vCPU-minutes."]}}